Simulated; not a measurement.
{"formula": "La3CoBi", "space_group": "Pnma", "property": "orbital make-up of the electronic states", "method": {"name": "r²SCAN+rVV10, with Löwdin's projections of the states", "program": "our DFT code", "known_error": "In our tests on 61 crystals, our DFT code and VASP agreed within 0.05 eV on a centre and 1 point on a share nine times in ten, but another choice of orbitals often changes a share by 10 to 60% of itself, and typically moves a centre by 0.1 eV, or by 0.3 for an early metal's d and 0.7 for a metal's p."}, "notes": ["Our DFT code projects the states on free atoms' orbitals, made orthogonal by Löwdin's method, and our own script averages over energy, so counts and shares are approximate.", "A shell's centre is the mean energy of the middle 80% of its filled states, over all its element's atoms, and its marks are the means around their 10% and 90% points. Its count includes its share of the bonds, so a formally empty shell has one too.", "Energies are from the Fermi level, and states are counted down to −12 eV, or −17 for La 5d, Bi 6s and Bi 6p. A shell may have gaps between its marks, so its centre is a mean and needn't be a level. Weight in a distant band can pull a mark far out, and the centre too.", "Densities of states are of both spins, and are converged to about 5%, except beside narrow peaks and in dips. Those at the Fermi level are averaged over about 0.1 eV, so beside a steep edge they take in its tail.", "The rest of the states lies in shells that aren't named, such as most elements' outer s, or in no orbital, as between the atoms. Most metals' empty p shells aren't projected on, so their neighbours' counts and shares take in part of that weight.", "The d shell of La is wide enough to take in part of the neighbours' states, so its weight in the filled states and at the Fermi level can be too high.", "The f shell of La is empty in the free atom, so its count is mixed in from other states, and its weight in the filled states and at the Fermi level depends much on the projection.", "These states are calculated without spin–orbit coupling, which would split Bi 6p.", "The remaining notes are on the crystal's structure and ground state.", "r²SCAN puts the magnetic metals Cr, Fe and Co too low in energy beside many of their compounds, so one that has been made can seem unstable, most of all where that element is among its competing phases."], "caution": "The crystal's structure or ground state is in some doubt; see the notes after the results.", "values": {"filled_shells": {"La 5d": {"electrons_per_atom": 2.2, "centre_eV": -1.7, "lower_mark_eV": -3.9, "upper_mark_eV": -0.3}, "La 4f": {"electrons_per_atom": 0.2, "centre_eV": -1.47, "lower_mark_eV": -2.4, "upper_mark_eV": -0.3}, "Co 3d": {"electrons_per_atom": 7.9, "centre_eV": -1.73, "lower_mark_eV": -2.3, "upper_mark_eV": -1.1}, "Bi 6s": {"electrons_per_atom": 1.6, "centre_eV": -10.73, "lower_mark_eV": -10.9, "upper_mark_eV": -10.6}, "Bi 6p": {"electrons_per_atom": 3.7, "centre_eV": -2.3, "lower_mark_eV": -3.2, "upper_mark_eV": -1.2}}, "states_at_the_fermi_level_per_eV_per_atom": 0.54, "mean_states_per_eV_per_atom_in_ranges_from_the_fermi_level": {"−1.5 to 0 eV": 0.92, "−0.3 to 0 eV": 0.64, "0 to 0.3 eV": 0.57, "0 to 1.5 eV": 0.93}, "shares_at_the_fermi_level_percent": {"La 5d": 68, "La 4f": 7, "Co 3d": 6, "Bi 6p": 4, "the rest": 15}, "states_at_the_fermi_level_per_eV_per_atom_of_its_element": {"La 5d": 0.62, "La 4f": 0.06, "Co 3d": 0.16, "Bi 6s": 0.008, "Bi 6p": 0.11}}, "structure": {"cell": {"a": 8.477, "b": 4.696, "c": 15.124}, "sites": [["La", "4c", 0.0388, 0.25, 0.0934], ["La", "4c", 0.1452, 0.25, 0.505], ["La", "4c", 0.286, 0.25, 0.7973], ["Co", "4c", 0.175, 0.25, 0.9367], ["Bi", "4c", 0.4217, 0.25, 0.1805]], "relaxed_in": "r²SCAN+rVV10", "starting_structure": "a guess, made by putting other elements into another crystal's structure, and relaxing or resizing it with learned potentials"}, "ground_state": {"method": "r²SCAN+rVV10", "program": "our DFT code", "energy_above_hull_meV_per_atom": 1, "magnetic_order": "antiferromagnetic", "kind_of_order_is_decided_in_this_method": false}, "notes_on_the_results": {"notes": ["Within 1.5 eV of the Fermi level the density of states, per eV and atom and averaged over about 0.1 eV, is highest (2.17) at −1.30 eV. It stays above half of that from −2.48 to −1.12 eV, which reaches beyond those 1.5 eV. Within 1.5 eV of the Fermi level it is lowest (0.31) at +0.35 eV.", "The remaining notes are on the crystal's structure and ground state.", "The magnetic order is undecided, since the lowest states are too close to rank with confidence. Only some starts reach its moments, and DFT often gives such a metal moments that the real one lacks, so this one's may not be real."]}, "run_times": {"this_property": ["Our DFT code, r²SCAN+rVV10 single point with density of states (40 atoms, 72 k-points, 280-point k-mesh for the density of states, spin-polarised): 91 min on 16 vCPUs (AMD EPYC)."]}}